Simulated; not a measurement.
{"formula": "Al2HfO5", "space_group": "Cmcm", "property": "phonon spectrum", "method": {"name": "harmonic phonons by finite displacements in r²SCAN", "program": "Our DFT code for the forces and phonopy 4.13 for the interpolation, with our own scripts for the force constants and sums", "known_error": "In our tests of r²SCAN, 11 of 136 crystals with a measured structure had an imaginary mode, and in 7 crystals whose lowest mode was at 20i to 73i cm⁻¹, VASP's lay within 9 cm⁻¹ of it."}, "notes": ["The force constants are from frozen waves at 6 distinct wavevectors, on a superlattice that is at least 7 Å across.", "The LO–TO splitting is from Born charges and ε∞ found by perturbation theory in our DFT code with r²SCAN.", "The optical frequencies at Γ are without the shift of the longitudinal modes.", "The zone's boundary is listed only where a wave doubles the cell.", "The dispersion's lines are in the reciprocal axes of the conventional cell, and run from Γ up to the wave that doubles the primitive cell. A point with * is interpolated, which is least sure for the lowest branches, and can make a real mode imaginary. At ζ = 0 the longitudinal modes have their shift for that direction. On a superlattice under 10 Å across, a low mode with * can be off by half or more, as one was in our test of HfVGe. A mode with * that lies below the lowest calculated one may be the interpolation's own error.", "A negative frequency is an imaginary one.", "Wavevectors q are in the reciprocal axes of the conventional cell. After ≡ comes the shortest equivalent one.", "The values leave out spin–orbit coupling.", "The remaining notes are on the crystal's structure and ground state.", "The gap in r²SCAN is typically 20 to 30% too narrow, by our tests."], "caution": "Some of these results are doubtful; see the notes after them.", "structure": {"cell": {"a": 3.634, "b": 9.515, "c": 10.216}, "sites": [["Al", "8f", 0, 0.1368, 0.0474], ["Hf", "4c", 0, 0.8119, 0.25], ["O", "4c", 0, 0.2224, 0.25], ["O", "8f", 0, 0.0403, 0.6127], ["O", "8f", 0, 0.3102, 0.5618]], "relaxed_in": "r²SCAN", "starting_structure": "a calculated one from the Materials Project"}, "values": {"has_imaginary_modes": true, "most_imaginary_frequency_cm-1": -113, "most_imaginary_at": "q = (1/2, 1/2, 0)", "highest_frequency_cm-1": 932, "optical_frequencies_at_gamma_cm-1": [31, 105, 114, 120, 160, 183, 206, 211, 216, 238, 294, 300, 301, 303, 335, 338, 342, 346, 348, 407, 414, 420, 428, 442, 464, 485, 506, 519, 523, 546, 548, 549, 558, 579, 581, 608, 641, 685, 689, 704, 729, 731, 839, 863, 865], "highest_longitudinal_frequency_at_gamma_cm-1": 932, "frequencies_at_zone_boundary_cm-1": {"q = (1/2, 1/2, 0)": [-113, -68, 109, 128, 144, 151, 170, 176, 228, 230, 256, 267, 272, 276, 301, 314, 338, 359, 359, 360, 393, 395, 418, 425, 431, 433, 463, 469, 470, 478, 482, 516, 554, 557, 557, 564, 574, 580, 666, 668, 689, 692, 730, 750, 775, 831, 860, 875], "q = (1/2, 1/2, 1/2)": [-81, -81, 112, 112, 138, 138, 172, 172, 231, 231, 260, 260, 279, 279, 316, 316, 347, 347, 356, 356, 394, 394, 423, 423, 429, 429, 452, 452, 483, 483, 510, 510, 552, 552, 561, 561, 577, 577, 667, 667, 691, 691, 736, 736, 805, 805, 870, 870], "q = (0, 0, 1/2)": [56, 56, 69, 69, 106, 106, 173, 173, 183, 183, 228, 228, 278, 278, 318, 318, 333, 333, 336, 336, 345, 345, 413, 413, 427, 427, 454, 454, 498, 498, 522, 522, 552, 552, 566, 566, 594, 594, 662, 662, 677, 677, 721, 721, 841, 841, 864, 864], "q = (1, 0, 0) ≡ (0, 1, 0)": [57, 76, 82, 107, 115, 136, 139, 206, 210, 215, 223, 233, 235, 247, 248, 263, 277, 295, 358, 376, 379, 386, 388, 407, 413, 423, 453, 453, 484, 511, 512, 521, 549, 556, 567, 577, 587, 616, 623, 641, 688, 697, 705, 729, 765, 837, 889, 899], "q = (1, 0, 1/2) ≡ (0, 1, 1/2)": [74, 74, 93, 93, 136, 136, 178, 178, 213, 213, 226, 226, 243, 243, 254, 254, 287, 287, 369, 369, 387, 387, 401, 401, 405, 405, 454, 454, 500, 500, 510, 510, 562, 562, 565, 565, 594, 594, 660, 660, 662, 662, 721, 721, 807, 807, 893, 893]}, "dispersion_cm-1": {"(ζ, 0, 0)": {"ζ = 0": [0, 0, 0, 31, 105, 114, 120, 160, 188, 206, 211, 216, 238, 294, 300, 301, 303, 335, 338, 342, 348, 358, 407, 414, 420, 428, 442, 464, 485, 506, 519, 523, 546, 548, 549, 579, 581, 608, 641, 666, 685, 704, 729, 731, 839, 846, 863, 865], "ζ = 1/2*": [-118, -55, 114, 130, 142, 152, 177, 179, 225, 233, 250, 259, 266, 280, 301, 306, 340, 345, 352, 364, 392, 396, 425, 426, 455, 457, 461, 472, 477, 480, 481, 504, 515, 523, 568, 575, 584, 597, 665, 669, 691, 694, 729, 748, 776, 832, 856, 875], "ζ = 7/12*": [-128, 54, 117, 127, 142, 160, 170, 176, 228, 228, 249, 254, 264, 286, 307, 330, 336, 343, 354, 357, 364, 425, 425, 429, 444, 447, 457, 460, 481, 482, 484, 494, 503, 526, 574, 577, 592, 608, 657, 658, 689, 693, 729, 754, 764, 830, 863, 878], "ζ = 1": [57, 76, 82, 107, 115, 136, 139, 206, 210, 215, 223, 233, 235, 247, 248, 263, 277, 295, 358, 376, 379, 386, 388, 407, 413, 423, 453, 453, 484, 511, 512, 521, 549, 556, 567, 577, 587, 616, 623, 641, 688, 697, 705, 729, 765, 837, 889, 899]}, "(0, ζ, 0)": {"ζ = 0": [0, 0, 0, 31, 105, 114, 120, 160, 183, 206, 212, 216, 238, 294, 301, 303, 303, 335, 338, 342, 346, 348, 407, 414, 420, 428, 442, 483, 485, 506, 523, 546, 548, 549, 558, 579, 581, 608, 625, 641, 689, 704, 729, 731, 741, 863, 865, 932], "ζ = 1/2*": [47, 53, 65, 106, 110, 119, 120, 175, 189, 218, 219, 241, 241, 262, 272, 285, 286, 290, 333, 335, 375, 377, 396, 427, 431, 433, 467, 472, 476, 494, 503, 526, 540, 556, 568, 578, 600, 600, 641, 648, 688, 700, 705, 730, 747, 852, 876, 919], "ζ = 1": [57, 76, 82, 107, 115, 136, 139, 206, 210, 215, 223, 233, 235, 247, 248, 263, 277, 295, 358, 376, 379, 386, 388, 407, 413, 423, 453, 453, 484, 511, 512, 521, 549, 556, 567, 577, 587, 616, 623, 641, 688, 697, 705, 729, 765, 837, 889, 899]}, "(0, 0, ζ)": {"ζ = 0": [0, 0, 0, 105, 114, 120, 148, 160, 183, 211, 216, 238, 294, 294, 300, 301, 330, 335, 338, 342, 346, 348, 407, 414, 420, 442, 443, 464, 485, 506, 519, 532, 546, 549, 558, 579, 581, 608, 641, 667, 685, 689, 704, 729, 839, 843, 863, 865], "ζ = 1/4*": [31, 36, 47, 94, 107, 114, 161, 164, 180, 203, 220, 235, 284, 284, 311, 311, 330, 335, 338, 343, 343, 346, 409, 415, 421, 435, 448, 460, 490, 504, 519, 528, 549, 551, 560, 574, 585, 604, 647, 670, 679, 683, 712, 727, 839, 842, 863, 865], "ζ = 1/2": [56, 56, 69, 69, 106, 106, 173, 173, 183, 183, 228, 228, 278, 278, 318, 318, 333, 333, 336, 336, 345, 345, 413, 413, 427, 427, 454, 454, 498, 498, 522, 522, 552, 552, 566, 566, 594, 594, 662, 662, 677, 677, 721, 721, 841, 841, 864, 864]}}, "density_of_states": {"bin_width_cm-1": 50, "percent_of_modes": [1, 3, 7, 4, 7, 9, 6, 7, 9, 10, 7, 7, 3, 6, 5, 2, 3, 4, 0], "percent_imaginary": 2.0}, "mean_frequency_cm-1": null, "zero_point_energy_meV_per_atom": null, "vibrational_entropy_J_per_K_mol_atoms": null, "isochoric_heat_capacity_J_per_K_mol_atoms": null}, "ground_state": {"method": "r²SCAN", "program": "our DFT code", "energy_above_hull_meV_per_atom": 96, "magnetic_order": "none"}, "notes_on_the_results": {"notes": ["There are imaginary modes at 2 of the 6 wavevectors that were calculated. The lowest calculated mode is 113i cm⁻¹ at q = (1/2, 1/2, 0). It has 54% of its kinetic energy on O, 33% on Al and 12% on Hf, and moves the atoms mostly along c. O moves furthest. So the crystal would distort at 0 K, unless zero-point motion prevents it. Heat can make such a structure stable, which harmonic phonons can't show.", "The sums over the modes don't count as values, since they need every mode to be real. With every imaginary mode, which is 2.0% of all, taken as a real one of the same size, the sums over the zone give a mean frequency of 429 cm⁻¹, a zero-point energy of 79.9 meV per atom, and at 298 K an entropy of 15.9 and a heat capacity of 17.3 J/(K·mol of atoms)."]}, "run_times": {"this_property": ["Our DFT code, r²SCAN single point, 17 runs (16 atoms, 64 k-points): 19 to 25 s each on 4 vCPUs (AMD EPYC), summing to 5.9 min.", "Our DFT code, r²SCAN single point, 49 runs (32 atoms, 32 k-points): 12 to 22 s each on 16 vCPUs (AMD EPYC), summing to 13 min.", "Our DFT code, r²SCAN DFPT permittivity and Born charges with their ground state (16 atoms, 80 k-points, further k-points of its own for the field's response): 13 s on 16 vCPUs (AMD EPYC).", "phonopy, phonon spectrum and thermal properties from given force constants (16 atoms): 12 s on 4 vCPUs (Intel Xeon).", "phonopy, phonon density of states from given force constants (16 atoms): 6 s on 4 vCPUs (Intel Xeon).", "phonopy, phonon dispersion from given force constants (16 atoms): 2 s on 4 vCPUs (Intel Xeon).", "Together these used 3.9 vCPU-hours."]}}